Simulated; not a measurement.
{"step": "IrCp(CO)2* → Ir(CO)2* + (Cp)*", "covered_by": "NH*, 6 in the cell, or 3.7 a nm²", "abbreviations": {"Cp": "cyclopentadienyl, C5H5"}, "face": "Ir(111)", "about": "Part of a network of reactions for the thermal atomic layer deposition of Ir on itself. The slab was cut from the crystal at rev-vdW-DF2's lattice (a = 3.859 Å), and is 11.1 Å thick, with its lowest 67% of atoms held. In rev-vdW-DF2's tests of this slab with Cl, CO and an adatom, a finer k-mesh than the energies' moved an energy of adsorption by up to 0.02 eV (1.0%), a wider cell (where the site was the same) by 0.05 eV (2.3%), and more held layers by 0.06 eV (2.9%), where the percentages are of those energies' mean size.", "method": "Plane-wave PAW DFT in our DFT code. rev-vdW-DF2 made the structures and vibrations, from starts that learned potentials proposed, and r²SCAN+rVV10, optB88-vdW and RPBE are single points on those structures. optB88-vdW is close kin to rev-vdW-DF2, so their agreement shows little. RPBE has no dispersion, so it binds large fragments too weakly, to the slab and to each other. A star marks what is adsorbed. Energies are electronic, with no zero-point energy unless they say so. PET-MAD ran with D3 dispersion. The slab is Ir150, with its lowest 100 atoms held, in a cell of 1.61 nm² by 30 Å, with a dipole correction. Its k-mesh is 2×2 shifted for structures and 3×3 shifted for energies, which are extrapolated from a Gaussian smearing of 0.2 eV. Each energy had a search for lower electronic states. rev-vdW-DF2's also tested for a magnet, and the other methods have spin only where it found one. In a bond or a structure the slab's atoms are marked (s) and the layer's (l), and z is from the slab's highest atom under the layer alone. Atoms count as bonded within 1.22 times the sum of their covalent radii plus 0.1 Å, and hollows of different stacking aren't told apart. Wavenumbers are with the slab held still, so by the reduced mass the stretch of a bond to one of its atoms is too low, by up to about half where that atom is much the lighter. The layer is held still too, so the stretch of a heavy atom's bond to one of its light atoms can be several times too low. The layer's copies are spectators, and whatever the equation names is added to them. Every structure has that same count, which stay whole on the slab but are arranged anew, and its energy is taken against the layer alone, as its own search arranged it, which needn't be the lowest way. What is added can squeeze the spectators into the rest of a small cell, which can cost more than on a wide face at this coverage. Only a metal atom that is added, bare or in a complex, may bond to spectators, and not if one of its ligands is their like. Any other bond to one counts as another species, and so as another step. Whether such a layer would form, or last at a process's temperature, isn't tested here. Each reactant and product is at its lowest found, in a cell of its own with the whole layer. But IrCp(CO)2* was sought by landing the free molecule, so a lower form may lie behind a barrier. A path may pass through such a form, and the values still count from the given one.", "the_layer_alone_in_rev-vdW-DF2": {"copies_by_their_bonds": {"N to 3 Ir": 6}}, "search": "The learned potential PET-MAD began 32 scans, tried tops in 64 further arrangements of the spectators, and refined the lowest. DFT tried 3 of its lowest paths, and a lower one may exist. Moves between sites, of the spectators too, are taken to be faster than the step.", "known_errors": ["Against 15 barriers of small molecules on Ru, Rh, Ir and NiAl, derived from measurements (three are those of functionals that match molecular beams, one of them RPBE), the mean absolute error was 0.41 eV (46% of the mean size) in rev-vdW-DF2, 0.50 (55%) in r²SCAN+rVV10, 0.35 (39%) in optB88-vdW and 0.16 (18%) in RPBE. On average rev-vdW-DF2 put the 7 from the gas 0.56 eV (77%) too low, the 5 splittings on the surface 0.29 eV (31%) too low and the 3 recombinations 0.28 eV (22%) too high. In rev-vdW-DF2, 29 differences between them of over 0.2 eV (0.87 on average) were 58% off, and 86% had the right sign. So rev-vdW-DF2 missed our pass mark (0.2 eV and 25%, with differences under 50% off and 85% right in sign). RPBE met it. Trends between faces are barely tested. No measured case had a halogen, a precursor or a large ligand, or was on Mo or a silicide.", "In all 26 whole reactions that were checked against tabulated enthalpies (of metal halides, carbonyls and RuO₄), all four methods put the way from the gaseous precursor to the film too far uphill, by a mean 1.6 to 1.9 eV a molecule (47% to 57% of the mean size). Their spread doesn't show this error, and how it's shared among the steps is unknown.", "That check is of clean faces. Among spectators only two values were checked, water's binding among O on Ru and CO's barrier to burning among O on Rh (with 0.44 of a layer, against the measured 0.5), and the mean absolute error was 0.18 eV (20% of the mean size) in rev-vdW-DF2, 0.33 (37%) in r²SCAN+rVV10, 0.18 (21%) in optB88-vdW and 0.27 (30%) in RPBE. These are too few for a pass.", "A lower arrangement may exist. A fragment that is no step's reactant has seldom had such a start.", "Of 161 random states and tops on covered faces, a search twice as long from another seed found one lower by over 0.1 eV for 29 (18%), by 1.12 eV at most, and only a higher one for 25. It found one for 1 of the 2 that had none.", "In 14 random cases with no spin in the narrower cells, VASP's r²SCAN+rVV10 gave the saddles' heights over their two ends within 0.008 eV of this program's on average (1.0% of their mean size), and 0.04 eV at worst."], "outcome": "The top is a saddle that was converged on DFT's forces, with a negative curvature along its mode. DFT relaxations from its two sides gave the structures before and after it. Those could stop at 0.05 eV/Å, so either may be a shelf and no true minimum.", "top_above_the_reactants_eV": {"covered": {"rev-vdW-DF2": 0.44, "r²SCAN+rVV10": 0.49, "optB88-vdW": 0.44, "RPBE": 0.44, "range": "0.05 eV, 11% of their mean size (0.05 eV without RPBE)"}, "clean": {"rev-vdW-DF2": 0.41, "r²SCAN+rVV10": 0.41, "optB88-vdW": 0.43, "RPBE": 0.43}}, "top_above_the_free_molecule_eV": {"covered": {"rev-vdW-DF2": -2.47, "r²SCAN+rVV10": -2.94, "optB88-vdW": -2.4, "RPBE": -0.19, "range": "2.75 eV, 138% of their mean size (0.54 eV without RPBE)", "signs": "agree"}, "clean": {"rev-vdW-DF2": -3.15, "r²SCAN+rVV10": -3.68, "optB88-vdW": -3.02, "RPBE": -0.93}}, "rise_of_the_top_from_the_clean_face_eV": {"rev-vdW-DF2": 0.68, "r²SCAN+rVV10": 0.74, "optB88-vdW": 0.61, "RPBE": 0.74, "range": "0.13 eV, 19% of their mean size (0.13 eV without RPBE)", "signs": "agree"}, "entrance": "PET-MAD pressed the molecule through the layer onto the slab and lifted it off in several ways, and DFT relaxed only the highest point of the lowest one or two, with the height of its centre held and springs that keep its bonds from stretching far, which can raise it. A point whose layer then moved by over 0.8 Å is passed over, so the easiest way in may be lower. It lay 3.9 Å from the slab, and at -0.34 eV against the free molecule in rev-vdW-DF2. So no clear barrier over the gas was seen, but the potential may hide one further in.", "rates": {"about": "By transition-state theory, at kT/h over the highest in free energy of the top and the two sides, with no tunnelling, diffusion or count of equivalent paths. Where two fragments meet, a constant is per site, and is to be multiplied by both coverages. The adsorbate's atoms vibrate harmonically on a rigid slab, with imaginary modes and those under 50 cm⁻¹ raised to that, which understates the entropy of what is loosely bound. They leave out the layer's own vibrations and the entropy of its arrangements. The products apart have no energy here, so no rise to them is counted.", "°C": [200, 300, 400], "forward": {"rev-vdW-DF2_zero_point_change_to_the_top_eV": -0.05, "rev-vdW-DF2_prefactor_over_the_top_at_300_°C_per_s": "3.3e+13", "log10_rate_constant_per_s": {"rev-vdW-DF2": [9.3, 10.1, 10.7], "r²SCAN+rVV10": [8.7, 9.6, 10.3], "optB88-vdW": [9.3, 10.1, 10.7], "RPBE": [9.3, 10.1, 10.7], "range": [0.6, 0.5, 0.4], "range_without_RPBE": [0.6, 0.5, 0.4]}}, "from_the_gas": {"about": "Of an ideal gas that is trapped at every collision, and then either leaves or takes this step, on 15 sites a nm². It assumes a free way to where the path begins, which may be a ready hole in the layer, so the real chance may be orders of magnitude lower.", "collisions_per_site_and_s_at_10_Pa": [4600.0, 4100.0, 3800.0], "log10_chance_per_collision_if_the_way_in_is_free": {"rev-vdW-DF2": [0.0, 0.0, 0.0], "r²SCAN+rVV10": [0.0, 0.0, 0.0], "optB88-vdW": [0.0, 0.0, 0.0], "RPBE": [-3.6, -3.9, -4.1], "range": [3.6, 3.9, 4.1], "range_without_RPBE": [0.0, 0.0, 0.0]}}}, "in_rev-vdW-DF2": {"apart": {"IrCp(CO)2*": "Ir to 3 Ir; C to 1 Ir (×5)"}, "along_the_path": {"before": {"eV_against_the_top_on_the_structures_mesh": -0.3, "parting_Ir1–C6_Å": 2.21, "bonded": "Ir to 3 Ir; C to 1 Ir (×4)"}, "top": {"eV_against_the_top_on_the_structures_mesh": 0.0, "parting_Ir1–C6_Å": 2.66, "bonded": "Ir to 3 Ir; C to 1 Ir (×4)"}, "after": {"eV_against_the_top_on_the_structures_mesh": -0.46, "parting_Ir1–C6_Å": 3.09, "bonded": "Ir to 3 Ir; C to 1 Ir (×5)"}}, "at_the_top": {"bonds_to_the_slab_Å": {"Ir1–Ir(s)": [2.61, 2.68, 2.7], "C2–Ir(s)": [2.21], "C4–Ir(s)": [2.24], "C8–Ir(s)": [2.19], "C10–Ir(s)": [2.13]}, "own_bonds_Å": {"C2–C4": 1.44, "C4–C6": 1.46, "C6–C8": 1.45, "C2–C10": 1.49, "C8–C10": 1.52, "Ir1–C12": 1.87, "C12–O13": 1.16, "Ir1–C14": 1.86, "C14–O15": 1.17}, "bader_charge_e": -0.24, "bader_charges_e": {"Ir1": 0.37, "C2": -0.09, "C4": -0.06, "C6": -0.08, "C8": -0.09, "C10": -0.08, "C12": 0.9, "O13": -1.13, "C14": 0.9, "O15": -1.13}, "work_function_eV": {"the_layer_alone": 4.24, "with_it": 4.21}, "wavenumbers_cm-1": "203i 45 53 69 79 88 99 141 154 182 218 339 367 412 413 421 478 490 502 516 581 613 743 760 824 849 887 901 914 936 975 1018 1026 1193 1218 1265 1312 1322 1915 1963 2964 2970 3049 3055 3101", "to_the_nearest_spectators_Å": ["O15–H(l) 2.35", "O13–H(l) 2.82", "Ir1–N(l) 3.49"], "structure_Å": "Ir1 0.00 0.00 2.10; C2 -2.35 4.16 2.06; H3 -2.36 5.22 2.35; C4 -1.23 3.29 2.29; H5 -0.27 3.62 2.68; C6 -1.75 1.95 2.53; H7 -1.42 1.34 3.38; C8 -3.14 1.93 2.09; H9 -3.82 1.19 2.53; C10 -3.61 3.37 1.97; H11 -4.45 3.67 2.61; C12 -0.23 -1.54 3.15; O13 -0.37 -2.53 3.74; C14 1.26 0.85 3.18; O15 2.05 1.37 3.86; Ir(s) -1.44 -0.96 0.06; Ir(s) 1.24 -0.95 -0.10; Ir(s) -0.11 1.39 -0.10; Ir(s) -1.40 3.79 0.11; Ir(s) -2.86 1.43 -0.03; Ir(s) -4.18 3.77 -0.05; H(l) 2.68 2.96 2.25; H(l) -0.11 -4.88 2.21; N(l) -2.88 -1.75 1.23"}}, "doubts": ["Some of these results are doubtful; see the notes after them."], "notes_on_the_results": {"doubts": ["IrCp(CO)2* has a ring that lies on the surface, and holds its Ir by only one carbon, so it's well on the way to splitting.", "IrCp(CO)2* on the clean face has a ring that lies on the slab, and holds its Ir by only one carbon, so it's well on the way to splitting."]}, "run_times": ["a search for a fragment's layers with the learned potential PET-MAD (200 atoms): 5,851 s on 16 vCPUs (AMD EPYC).", "anneals by molecular dynamics, and relaxations with a learned potential, and not DFT (162 atoms): 202 s on one shared H100.", "relaxations with a learned potential, and not DFT (162 atoms): 1 s on one shared H100.", "rev-vdW-DF2 relaxation of a slab in our DFT code, 5 runs (162 atoms): 219 to 380 s each on 16 vCPUs (AMD EPYC, Intel Xeon).", "a run of our DFT code that needed more memory, 3 runs (162 to 177 atoms): 323 to 478 s each on 16 vCPUs (AMD EPYC, Intel Xeon).", "rev-vdW-DF2 single point on a slab in our DFT code, with a search for lower electronic states, 3 runs (162 to 177 atoms): 749 to 921 s each on 32 vCPUs (AMD EPYC).", "a search for a fragment's poses with the learned potential PET-MAD (165 atoms): 2,507 s on 16 vCPUs (AMD EPYC).", "a search for a step's saddles with the learned potential PET-MAD, 2 runs (165 to 177 atoms): 1,929 to 2,701 s each on 16 vCPUs (AMD EPYC).", "a search for a fragment's poses among spectators with the learned potential PET-MAD (177 atoms): 1,899 s on 16 vCPUs (Intel Xeon).", "rev-vdW-DF2 search for a saddle and its ends in our DFT code, with the learned potential PET-MAD choosing the steps (177 atoms): 4,065 s on 16 vCPUs (Intel Xeon).", "r²SCAN+rVV10 single point on a slab in our DFT code, with a search for lower electronic states, 2 runs (162 to 177 atoms): 605 to 728 s each on 16 vCPUs (AMD EPYC).", "optB88-vdW single point on a slab in our DFT code, with a search for lower electronic states, 2 runs (162 to 177 atoms): 221 to 241 s each on 16 vCPUs (AMD EPYC).", "RPBE single point on a slab in our DFT code, with a search for lower electronic states, 2 runs (162 to 177 atoms): 182 to 194 s each on 16 vCPUs (AMD EPYC).", "rev-vdW-DF2 single point on a slab in our DFT code, with a search for lower electronic states (162 atoms): 107 s on 16 vCPUs (AMD EPYC).", "rev-vdW-DF2 force constants of an adsorbate by finite differences in our DFT code, 3 runs (177 atoms): 2,267 to 8,332 s each on 16 vCPUs (AMD EPYC, Intel Xeon)."]}